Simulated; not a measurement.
{"formula": "BaGeSe2", "space_group": "Pmc2_1", "property": "band gap under pressure", "method": {"name": "r²SCAN+rVV10, from cells of slightly less and more volume with the shape and atoms relaxed, at 0 K", "program": "dft", "known_error": "In our tests of r²SCAN on nine mostly stiff crystals without moments, the gap's dE/d ln V was on average 1.0 eV from the measured one and its dE/dP 7 meV per GPa, though a soft crystal's error per GPa can be many times that."}, "caution": "Some of these results are doubtful; see the notes after them.", "structure": {"cell": {"a": 4.284, "b": 4.554, "c": 11.793}, "sites": [["Ba", "2a", 0, 0.2101, 0], ["Ge", "2b", 0.5, 0.3822, 0.2296], ["Se", "2a", 0, 0.277, 0.716], ["Se", "2b", 0.5, 0.2936, 0.43]], "relaxed_in": "r²SCAN+rVV10", "starting_structure": "a calculated one from the Open Quantum Materials Database"}, "values": {"gap_slope_with_pressure_meV_per_GPa": -11.0, "gap_slope_with_log_volume_eV": 0.43, "least_direct_gap_slope_with_log_volume_eV": 1.08, "hydrostatic_bulk_modulus_GPa": 38.9}, "ground_state": {"method": "r²SCAN+rVV10", "program": "dft", "energy_above_hull_meV_per_atom": 82, "band_gap_eV": 1.05, "magnetic_order": "none"}, "notes_on_the_results": {"notes": ["With 2% less and more volume (steps of 0.02 in ln V), and the shape and atoms relaxed, the pressure changes by +0.82 and −0.74 GPa, which is a bulk modulus of 38.9 GPa. Each 1% of volume changes a by 0.37%, b by 0.33% and c by 0.30%.", "The r²SCAN+rVV10 gap changes by −8 meV when squeezed and by +10 meV when stretched, so dE/d ln V is 0.43 eV and dE/dP is −11.0 meV per GPa.", "The least direct gap changes by −21 meV when squeezed and by +23 meV when stretched, so its dE/d ln V is 1.08 eV and its dE/dP is −27.9 meV per GPa.", "A slope of under 1 eV in the volume is within the method's error, so even its sign is unsure.", "The remaining notes are on the crystal's structure and ground state.", "At its size, the gap in r²SCAN+rVV10 is typically 20 to 40% too narrow, by our tests, and can be under half the real one."]}, "run_times": {"this_property": ["r²SCAN+rVV10 relaxation in a fixed cell, 6 runs (8 atoms, 168 k-points): from 18 s (3 steps) to 25 s (5 steps) on 16 vCPUs (AMD EPYC), summing to 2.0 min.", "r²SCAN+rVV10 single point with band energies, 3 runs (8 atoms, 36 k-points): from 17 s (bands at 38 k-points) to 20 s (bands at 39 k-points) on 4 vCPUs (AMD EPYC), summing to 56 s.", "Together these used 36 vCPU-minutes."]}}